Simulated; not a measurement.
{"formula": "Ag2Au8Sn", "space_group": "C2/m", "property": "orbital make-up of the electronic states", "method": {"name": "r²SCAN, with Löwdin's projections of the states", "program": "our DFT code", "known_error": "In our tests on 61 crystals, our DFT code and VASP agreed within 0.05 eV on a centre and 1 point on a share nine times in ten, but another choice of orbitals often changes a share by 10 to 60% of itself, and typically moves a centre by 0.1 eV, or by 0.3 for an early metal's d and 0.7 for a metal's p."}, "notes": ["Our DFT code projects the states on free atoms' orbitals, made orthogonal by Löwdin's method, and our own script averages over energy, so counts and shares are approximate.", "A shell's centre is the mean energy of the middle 80% of its filled states, over all its element's atoms, and its marks are the means around their 10% and 90% points. Its count includes its share of the bonds, so a formally empty shell has one too.", "Energies are from the Fermi level, and states are counted down to −12 eV, or −17 for Sn 5s and Sn 5p. A shell may have gaps between its marks, so its centre is a mean and needn't be a level. Weight in a distant band can pull a mark far out, and the centre too.", "Densities of states are of both spins, and are converged to about 5%, except beside narrow peaks and in dips. Those at the Fermi level are averaged over about 0.1 eV, so beside a steep edge they take in its tail.", "These states are calculated without spin–orbit coupling, which would split Au 5d and Sn 5p."], "caution": "Some of these results are doubtful; see the notes after them.", "structure": {"cell": {"a": 14.995, "b": 4.175, "c": 6.586, "beta": 106.51}, "sites": [["Ag", "4i", 0.2736, 0, 0.3675], ["Au", "4i", 0.0925, 0, 0.4504], ["Au", "4i", 0.1841, 0, 0.9074], ["Au", "4i", 0.3615, 0, 0.8183], ["Au", "4i", 0.4512, 0, 0.2796], ["Sn", "2a", 0, 0, 0]], "relaxed_in": "r²SCAN", "starting_structure": "a calculated one from the Alexandria database"}, "values": {"filled_shells": {"Ag 4d": {"electrons_per_atom": 9.9, "centre_eV": -4.56, "lower_mark_eV": -6.2, "upper_mark_eV": -2.9}, "Au 5d": {"electrons_per_atom": 9.8, "centre_eV": -4.45, "lower_mark_eV": -6.3, "upper_mark_eV": -2.6}, "Sn 5s": {"electrons_per_atom": 1.7, "centre_eV": -7.37, "lower_mark_eV": -10.2, "upper_mark_eV": -1.1}, "Sn 5p": {"electrons_per_atom": 2.8, "centre_eV": -4.46, "lower_mark_eV": -7.5, "upper_mark_eV": -0.7}}, "states_at_the_fermi_level_per_eV_per_atom": 0.27, "mean_states_per_eV_per_atom_in_ranges_from_the_fermi_level": {"−1.5 to 0 eV": 0.3, "−0.3 to 0 eV": 0.25, "0 to 0.3 eV": 0.29, "0 to 1.5 eV": 0.28}, "shares_at_the_fermi_level_percent": {"Au 5d": 21, "Sn 5p": 17, "Ag 4d": 3, "Sn 5s": 3, "the rest": 55}, "states_at_the_fermi_level_per_eV_per_atom_of_its_element": {"Ag 4d": 0.047, "Au 5d": 0.077, "Sn 5s": 0.093, "Sn 5p": 0.52}}, "ground_state": {"method": "r²SCAN", "program": "our DFT code", "energy_above_hull_meV_per_atom": 35, "magnetic_order": "none"}, "notes_on_the_results": {"notes": ["Within 1.5 eV of the Fermi level the density of states, per eV and atom and averaged over about 0.1 eV, is highest (0.34) at −1.35 eV. Within 1.5 eV of the Fermi level it is lowest (0.24) at −0.10 eV.", "The rest of the states lies in shells that aren't named, such as most elements' outer s, or in no orbital, as between the atoms. At the Fermi level it is so large that the named shells are a poor description. Most metals' empty p shells aren't projected on, so their neighbours' counts and shares take in part of that weight."]}, "run_times": {"this_property": ["Our DFT code, r²SCAN single point with density of states (11 atoms, 486 k-points, 2,816-point k-mesh for the density of states): 91 s on 16 vCPUs (AMD EPYC)."]}}